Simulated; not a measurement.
{"title": "Electromigration barriers: the Os adatom on OsAl(111)", "crystal": {"formula": "OsAl", "structure": "CsCl type", "space group": "Pm-3m (221)", "r²SCAN conventional cell's edges in Å, and its angles": [2.998, 2.998, 2.998, 90.0, 90.0, 90.0]}, "face": "An ideal cut, bare and relaxed, with no search for a reconstruction or segregation. It has Al outermost. Of this plane's 2 ideal cuts it's the lowest in r²SCAN, at the exact composition. Those cuts are all between whole layers. A face with only part of its top layer wasn't among them, and can be lower.", "method": "Plane-wave PAW DFT, in a periodic slab of 99 atoms, 8.6 Å thick, with its lowest layers held, about 15 Å of vacuum and a dipole correction, at the perfect crystal's lattice at 0 K, with no spin–orbit coupling or zero-point energy. The learned potential PET-MAD proposed the starting structures, and gives none of the values. Structures and vibrations are r²SCAN's, without spin, with 0.25 eV of Gaussian smearing and k-points about 0.25 Å⁻¹ apart. Energies are single points on an interpolated mesh that is twice as fine, extrapolated from 0.15 eV of smearing to none, each with a search for lower electronic and magnetic states at 0.29 Å⁻¹. PBEsol and RPBE take those structures, scaled to their own volumes of the crystal. The smooth cutoff's middle is 540 eV in r²SCAN and 360 eV in the others.", "lab_check": "This method missed its lab check. The main method differed from 11 measured barriers of a metal's own adatom, on faces of Al, Cu, Ir, Rh and W, by 22% on average (9 too high), and gave no value for 1 more. Our limit for passing is 20%. Vacancies, formation energies and compounds' faces are unchecked.", "our_tests": "In r²SCAN, on pure metals, larger slabs moved 47 defects' easiest barriers on average by 5% of their mean size (0.29 eV at most, and 8 by over 10%), their formation energies by 10% (0.22 eV, and 22), and 39 activation energies by 4% (0.28 eV, and 7). Denser k-points moved barriers and activation energies by under 1% on average, and δD's prefactor by up to twofold. Compounds' faces weren't tested so. A search can miss a lower form or route. ", "about": "As this defect travels it carries 1 Os atom with it. A migration barrier is the highest saddle of the lowest route found on which the defect advances without end, over the lowest form that has the same atoms, which needn't lie on that route. How much it carries depends on its number too, so the activation energy adds its formation energy, with atoms taken from or given to the bulk. That is an effective energy at 300 °C, with the chemical potentials that the bulk's single defects set at the exact composition. δD is its number per area in equilibrium, with its vibrations' entropy, times its diffusion coefficient and an atom's volume, on a terrace with no steps or thermal expansion. Neither δD nor the activation energy is given where it forms for under 0.15 eV in this slab, since a face with so cheap a defect wouldn't stay as it was cut. Rates are from classical harmonic transition-state theory, with the forms in equilibrium with each other, and are poor for barriers under about 0.15 eV. All methods use r²SCAN's vibrations of all the free atoms, in which any mode under 0.7 THz counts as that, but for a saddle's unstable one. Diffusion is that of a walk on the listed hops. A hop with no prefactor of its own takes that of r²SCAN's limiting one, and a form with no vibrations of its own takes the entropy of r²SCAN's lowest. The walk's count of parallel paths can be threefold off. The temperatures stand for a working chip, an accelerated test and the hottest step in making its wiring, at zero pressure. The current's force isn't calculated here. Lengths are in Å, volumes in Å³, charges in e and moments in μB. Bader charges are rough, and are left out where the program found their basins unstable.", "search": {"about": "The potential tried the extra atom's hops, alone and in exchange with a neighbour. The defect could have at most two further misplaced atoms or empty sites, within about 5 Å, and no deeper than 1.6 Å. That width left out its displaced neighbours. A second search, from another seed, went on from the first. It sought no saddle over 7 eV. r²SCAN screened the likely hops by single points, and refined the lowest routes by climbing-image elastic bands.", "on the potential": {"forms": 3, "elastic bands": 17}, "in r²SCAN": {"single points": 5, "relaxations": 2, "elastic bands": 1}}, "supercell": [[-6.359, 11.0141, 0.0], [-12.718, 0.0, 0.0], [0.0, 0.0, 24.0]], "top layers of the clean face, in r²SCAN": {"Al": {"mean Bader charge": 1.61}, "Os": {"mean Bader charge": -2.76}}, "forms, with energies over each method's lowest": [{"form": 1, "energy, eV": {"r²SCAN": 0.0, "PBEsol": 0.0, "RPBE": 0.0}, "in r²SCAN": {"parts": [{"part": "Os adatom", "height over the top": 0.42, "straight beneath": "Al, 2.4 down", "neighbours": {"Al": "1 at 2.38, 3 at 2.72", "Os": "3 at 2.52"}, "Bader charge": -1.04}], "structure": {"elements, in order": "Al27Os18Al27Os28", "positions": [[-8.4787, 9.7903, 6.5], [-10.5983, 8.5665, 8.2307], [-12.718, 7.3427, 9.9614], [-6.359, 6.119, 6.5], [-8.4787, 4.8952, 8.2307], [-10.5983, 3.6714, 9.9614], [-16.9573, 9.7903, 6.5], [-6.359, 8.5665, 8.2307], [-8.4787, 7.3427, 9.9614], [-4.2393, 2.4476, 6.5], [-6.359, 1.2238, 8.2307], [-8.4787, 0.0, 9.9614], [-14.8377, 6.119, 6.5], [-4.2393, 4.8952, 8.2307], [-6.359, 3.6714, 9.9614], [-12.718, 9.7903, 6.5], [-14.8377, 8.5665, 8.2307], [-4.2393, 7.3427, 9.9614], [-12.718, 2.4476, 6.5], [-2.1197, 1.2238, 8.2307], [-4.2393, 0.0, 9.9614], [-10.5983, 6.119, 6.5], [-12.718, 4.8952, 8.2307], [-2.1197, 3.6714, 9.9614], [-8.4787, 2.4476, 6.5], [-10.5983, 1.2238, 8.2307], [0.0, 0.0, 9.9614], [-12.718, 7.3427, 7.3654], [-8.4787, 9.7903, 9.0961], [-10.5983, 3.6714, 7.3654], [-6.359, 6.119, 9.0961], [-8.4787, 7.3427, 7.3654], [-16.9573, 9.7903, 9.0961], [-8.4787, 0.0, 7.3654], [-4.2393, 2.4476, 9.0961], [-6.359, 3.6714, 7.3654], [-14.8377, 6.119, 9.0961], [-4.2393, 7.3427, 7.3654], [-12.718, 9.7903, 9.0961], [-4.2393, 0.0, 7.3654], [-12.718, 2.4476, 9.0961], [-2.1197, 3.6714, 7.3654], [-10.5983, 6.119, 9.0961], [0.0, 0.0, 7.3654], [-8.4787, 2.4476, 9.0961], [-8.4958, 9.7803, 11.6672], [-10.5983, 8.5663, 13.275], [-12.8218, 7.2824, 15.0787], [-6.3451, 6.1109, 11.6755], [-8.4805, 4.8729, 13.4913], [-10.5982, 3.9217, 15.1724], [-16.9573, 9.8064, 11.7054], [-6.3407, 8.5789, 13.4911], [-8.3748, 7.2823, 15.0787], [-4.2393, 2.4636, 11.6758], [-6.379, 1.2334, 13.4913], [-8.2619, -0.1254, 15.1721], [-14.8515, 6.1109, 11.6754], [-4.2393, 4.895, 13.3556], [-6.4936, 3.5939, 15.0562], [-12.7008, 9.7803, 11.6673], [-14.8559, 8.579, 13.4911], [-4.2394, 7.4977, 15.0562], [-12.7041, 2.4395, 11.7055], [-2.0996, 1.2335, 13.4913], [-4.2393, 0.1199, 15.0785], [-10.5983, 6.1388, 11.6675], [-12.7161, 4.8729, 13.4912], [-1.9851, 3.5939, 15.0562], [-8.4926, 2.4395, 11.7054], [-10.5984, 1.2238, 13.0993], [-0.2166, -0.1254, 15.1722], [-10.5983, 8.5665, 10.7693], [-12.7531, 7.3225, 12.5171], [-8.5637, 9.7411, 14.2424], [-8.4768, 4.8921, 10.8326], [-10.5982, 3.7207, 12.5465], [-6.3074, 6.089, 14.2499], [-6.3553, 8.5665, 10.8325], [-8.4436, 7.3225, 12.5171], [-16.9573, 9.9737, 14.3727], [-6.3607, 1.2269, 10.8327], [-8.4358, -0.0248, 12.5466], [-4.2394, 2.5073, 14.2502], [-4.2393, 4.8951, 10.7971], [-6.3898, 3.6536, 12.524], [-14.8892, 6.0891, 14.2496], [-14.8414, 8.5666, 10.8325], [-4.2392, 7.3782, 12.5241], [-12.6328, 9.7411, 14.2425], [-2.1179, 1.227, 10.8327], [-4.2393, 0.0402, 12.5171], [-12.5591, 2.3557, 14.373], [-12.7198, 4.892, 10.8326], [-2.0888, 3.6537, 12.524], [-10.5984, 6.2173, 14.2429], [-10.5983, 1.2237, 10.7188], [-0.0428, -0.0248, 12.5465], [-8.6376, 2.3555, 14.3728], [2.1197, 1.2234, 15.4797]]}}}, {"form": 2, "energy, eV": {"PBEsol": 0.29, "RPBE": 0.29}, "in r²SCAN": {"parts": [{"part": "Os on Al's site", "site's depth under the top": 0.0}, {"part": "Al adatom", "height over the top": 0.69, "straight beneath": "Al, 2.5 down", "neighbours": {"Al": "1 at 2.55, 2 at 2.68", "Os": "1 at 2.63, 2 at 2.73, 1 at 2.75"}}], "the parts' distances from each other, from an antisite's lattice site": [2.6]}}], "hops, with energies likewise": [{"hop": 1, "from form": 1, "to form": 2, "moves": ["Al goes 2.46 Å, from Al's site to off the sites", "Os goes 2.44 Å, from off the sites to Al's site"], "saddle, eV": {"r²SCAN": 1.65, "PBEsol": 1.69, "RPBE": 1.57}, "r²SCAN Vineyard prefactor from form 1, THz": 9.8}], "directions": {"in any direction": {"the hops in one period of r²SCAN's route, each in some orientation and sense": [1, 1], "limiting hop": {"r²SCAN": 1, "PBEsol": 1, "RPBE": 1}, "migration barrier, eV": {"r²SCAN": 1.65, "PBEsol": 1.69, "RPBE": 1.57, "spread": "0.12 eV, or 7% of their mean size"}, "rates": {"r²SCAN unstable mode, i THz": 2.0, "r²SCAN Vineyard prefactor from form 1, in the fixed cell, THz": 9.8, "log10 of the passages over one such saddle each way, per second, over the number of defects in the lowest form": {"100 °C": {"r²SCAN": -9.3, "PBEsol": -9.9, "RPBE": -8.3, "spread": 1.6}, "300 °C": {"r²SCAN": -1.5, "PBEsol": -1.9, "RPBE": -0.8, "spread": 1.1}, "400 °C": {"r²SCAN": 0.6, "PBEsol": 0.3, "RPBE": 1.2, "spread": 0.9}}}, "log10 of the defect's own diffusion coefficient at 300 °C, in cm²/s": {"r²SCAN": -16.4, "PBEsol": -16.8, "RPBE": -15.7}, "limiting saddle, in r²SCAN": {"moving atoms": [{"element": "Al", "neighbours": {"Os": "1 at 2.56, 1 at 2.67, 1 at 2.69, 1 at 3.19", "Al": "1 at 2.58, 1 at 2.82, 1 at 2.85"}, "Bader charge": 1.32}, {"element": "Os", "off the straight line": 0.25, "neighbours": {"Os": "1 at 2.38, 1 at 2.43, 1 at 3.03", "Al": "1 at 2.55, 1 at 2.69"}, "Bader charge": -0.69, "moment": 0.8}], "structure": {"elements, in order": "Al27Os18Al27Os28", "positions": [[-8.4787, 9.7903, 6.5], [-10.5983, 8.5665, 8.2307], [-12.718, 7.3427, 9.9614], [-6.359, 6.119, 6.5], [-8.4787, 4.8952, 8.2307], [-10.5983, 3.6714, 9.9614], [-16.9573, 9.7903, 6.5], [-6.359, 8.5665, 8.2307], [-8.4787, 7.3427, 9.9614], [-4.2393, 2.4476, 6.5], [-6.359, 1.2238, 8.2307], [-8.4787, 0.0, 9.9614], [-14.8377, 6.119, 6.5], [-4.2393, 4.8952, 8.2307], [-6.359, 3.6714, 9.9614], [-12.718, 9.7903, 6.5], [-14.8377, 8.5665, 8.2307], [-4.2393, 7.3427, 9.9614], [-12.718, 2.4476, 6.5], [-2.1197, 1.2238, 8.2307], [-4.2393, 0.0, 9.9614], [-10.5983, 6.119, 6.5], [-12.718, 4.8952, 8.2307], [-2.1197, 3.6714, 9.9614], [-8.4787, 2.4476, 6.5], [-10.5983, 1.2238, 8.2307], [0.0, 0.0, 9.9614], [-12.718, 7.3427, 7.3654], [-8.4787, 9.7903, 9.0961], [-10.5983, 3.6714, 7.3654], [-6.359, 6.119, 9.0961], [-8.4787, 7.3427, 7.3654], [-16.9573, 9.7903, 9.0961], [-8.4787, 0.0, 7.3654], [-4.2393, 2.4476, 9.0961], [-6.359, 3.6714, 7.3654], [-14.8377, 6.119, 9.0961], [-4.2393, 7.3427, 7.3654], [-12.718, 9.7903, 9.0961], [-4.2393, 0.0, 7.3654], [-12.718, 2.4476, 9.0961], [-2.1197, 3.6714, 7.3654], [-10.5983, 6.119, 9.0961], [0.0, 0.0, 7.3654], [-8.4787, 2.4476, 9.0961], [-8.4768, 9.7857, 11.6714], [-10.5995, 8.5046, 13.4801], [-12.646, 7.2771, 15.0405], [-6.3632, 6.1146, 11.7088], [-8.4076, 4.9153, 13.2121], [-8.9217, 4.6396, 15.7259], [-16.9541, 9.7916, 11.6959], [-6.3533, 8.5498, 13.4443], [-8.5194, 7.3568, 15.091], [-4.2322, 2.4269, 11.673], [-6.3223, 1.1947, 13.4702], [-8.4679, 0.0664, 15.095], [-14.8451, 6.1254, 11.6838], [-4.2615, 4.9131, 13.451], [-6.3367, 3.6179, 15.0822], [-12.7132, 9.7941, 11.6865], [-14.8551, 8.5788, 13.4173], [-4.3085, 7.3348, 15.065], [-12.7079, 2.4552, 11.6486], [-2.1058, 1.2331, 13.4385], [-4.2509, -0.007, 15.0711], [-10.5944, 6.1111, 11.6728], [-12.7722, 4.9315, 13.4007], [-2.0623, 3.6622, 15.0377], [-8.4913, 2.4627, 11.6364], [-10.5948, 1.1471, 13.2831], [0.0193, 0.0722, 15.0817], [-10.6039, 8.5662, 10.8345], [-12.7222, 7.3487, 12.5043], [-8.4703, 9.7917, 14.2556], [-8.4834, 4.8979, 10.7529], [-10.6104, 3.6966, 12.655], [-6.4241, 6.0788, 14.3499], [-6.3577, 8.5646, 10.826], [-8.487, 7.3565, 12.5274], [-16.9549, 9.8125, 14.3037], [-6.3551, 1.2204, 10.8239], [-8.4505, 0.0245, 12.5316], [-4.2132, 2.4512, 14.2498], [-4.2425, 4.8975, 10.8304], [-6.3394, 3.635, 12.5207], [-14.8504, 6.1361, 14.2712], [-14.8378, 8.5706, 10.8235], [-4.2529, 7.3452, 12.5273], [-12.7284, 9.7562, 14.2758], [-2.1168, 1.2249, 10.8212], [-4.2267, -0.0216, 12.5245], [-12.6447, 2.4894, 14.2326], [-12.7162, 4.8999, 10.8108], [-2.1286, 3.6724, 12.5015], [-10.5445, 5.9873, 14.2827], [-10.5977, 1.2211, 10.7792], [-0.0183, 0.0002, 12.5268], [-8.4871, 2.4808, 14.2237], [2.1799, 2.508, 15.4393]]}}}}, "for reference, copper's adatom on (111), calculated alike": {"migration barrier, eV": {"r²SCAN": 0.05, "PBEsol": 0.05, "RPBE": 0.05}, "activation energy, with its formation, eV": {"r²SCAN": 0.94, "PBEsol": 0.99, "RPBE": 0.75}}, "doubts": ["In r²SCAN the Al vacancy on (111) forms for under 0.15 eV, so in equilibrium this face wouldn't stay as it was cut.", "In r²SCAN the Os vacancy on (111) forms for under 0.15 eV, so in equilibrium this face wouldn't stay as it was cut.", "Some of these results are doubtful; see the notes after them."], "notes_on_the_results": {"doubts": ["The search found other magnetic states, lower by up to 0.07 eV in r²SCAN. Their energies are used, but their structures weren't relaxed again. r²SCAN tends to overstate metals' magnetism.", "In r²SCAN the Al adatom on (111) forms for under 0.15 eV, so in equilibrium this face wouldn't stay as it was cut.", "In r²SCAN the Os adatom on (111) forms for under 0.15 eV, so in equilibrium this face wouldn't stay as it was cut.", "Among the single defects, which set the chemical potentials: The search found other magnetic states, lower by up to 0.22 eV in r²SCAN and 0.08 eV in RPBE. Their energies are used, but their structures weren't relaxed again. r²SCAN tends to overstate metals' magnetism."]}, "run_times": ["r²SCAN relaxation of the crystal, and its stresses in each functional, in the DFT code (2 atoms): 35 s on 16 vCPUs (AMD EPYC).", "r²SCAN relaxation of the clean face in the DFT code (11 atoms): 6 s on 16 vCPUs (AMD EPYC).", "r²SCAN relaxation (99 atoms): 12 s on one H100.", "r²SCAN single point, with a search for lower electronic states, in the DFT code, 3 runs (99 to 100 atoms): 580 to 5,425 s each on 16 vCPUs (AMD EPYC, Intel Xeon).", "PBEsol single point, with a search for lower electronic states, in the DFT code, 4 runs (99 to 100 atoms): 148 to 315 s each on 16 vCPUs (AMD EPYC, Intel Xeon).", "RPBE single point, with a search for lower electronic states, in the DFT code, 4 runs (99 to 100 atoms): 135 to 536 s each on 16 vCPUs (AMD EPYC, Intel Xeon).", "r²SCAN vibrations in the DFT code (99 atoms): 677 s on 16 vCPUs (Intel Xeon).", "search for forms and paths on a learned potential, 2 runs (100 atoms): 359 to 723 s each on 16 vCPUs (AMD EPYC).", "r²SCAN single points on proposed structures in the DFT code (100 atoms): 238 s on 16 vCPUs (Intel Xeon).", "r²SCAN relaxation, 2 runs (100 atoms): 52 to 160 s each on 16 vCPUs (AMD EPYC, Intel Xeon).", "r²SCAN climbing-image elastic band in the DFT code (100 atoms): 706 s on 16 vCPUs (AMD EPYC).", "r²SCAN vibrations, for some of the atoms, in the DFT code, 4 runs (100 atoms): 3,567 to 10,854 s each on 16 vCPUs (Intel Xeon).", "r²SCAN single point, with a search for lower electronic states, in the DFT code, in which at least one calculation stopped for want of memory (100 atoms): 1,073 s on 16 vCPUs (Intel Xeon).", "r²SCAN single point, with a search for lower electronic states, in the DFT code (100 atoms): 643 s on 32 vCPUs (Intel Xeon).", "r²SCAN vibrations, for some of the atoms, in the DFT code, 2 runs (100 atoms): 131 to 140 s each on one H100."]}